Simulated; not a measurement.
{"formula": "Mn2Si", "space_group": "P-62m", "property": "Bader charges", "method": {"name": "r²SCAN, with Bader's analysis of the density", "program": "our DFT code", "known_error": "In our tests on over 100 crystals, our DFT code's and VASP's mean charges of an element differed by 0.01 e in the median, and by about 0.3 e at most, in perchlorates, where our DFT code's match a calculation with all the electrons."}, "notes": ["Sites are numbered by element in the order of the structure's list, and are given only where an element's atoms differ by 0.05 e or more.", "A Bader charge is not an oxidation state: in a salt it's usually smaller, and in an alloy it also counts how the atoms share the space.", "Our own script averages the atoms' charges, and gives any maximum of the density on a bond between two like atoms of a non-metal or metalloid to those atoms.", "Electrons between the atoms, as in an electride, count as an atom's unless the density has a maximum there.", "The remaining notes are on the crystal's structure and ground state.", "r²SCAN can give a metal moments that are too large, or that the real one lacks, and can choose the wrong order.", "r²SCAN's large moments on Mn made several metals' volumes over 5% too large in our tests."], "values": {"mean_charges_e": {"Mn": 0.37, "Si": -0.75}, "charges_of_unlike_sites_e": {"Mn1": 0.51, "Mn2": 0.24}, "mean_basin_volumes_Å3": {"Mn": 11.7, "Si": 15.6}}, "structure": {"cell": {"a": 6.424, "c": 3.28}, "sites": [["Mn", "3f", 0.3987, 0, 0], ["Mn", "3g", 0.7395, 0, 0.5], ["Si", "1a", 0, 0, 0], ["Si", "2d", "1/3", "2/3", 0.5]], "relaxed_in": "r²SCAN", "starting_structure": "a calculated one from the Open Quantum Materials Database"}, "ground_state": {"method": "r²SCAN", "program": "our DFT code", "energy_above_hull_meV_per_atom": 29, "magnetic_order": "ferromagnetic"}, "run_times": {"this_property": ["Our DFT code, r²SCAN single point with Bader charges (9 atoms, 960 k-points, spin-polarised): 2.8 min on 4 vCPUs (Intel Xeon)."]}}